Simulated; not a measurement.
{"formula": "CaTa2O6", "space_group": "C2/m", "property": "electronic permittivity and Born charges", "method": {"name": "HSE06 perturbation theory, with the ions held, on the structure from r²SCAN", "program": "dft", "known_error": "In our tests of HSE06 on 19 crystals without moments, the electronic permittivity was typically 2% from the measured one, and at worst 35% too low."}, "notes": ["The indices and the reflectance, at normal incidence, hold well below the gap and above the vibrations, and the polarisability is by Clausius and Mossotti's relation. A single permittivity is a mean over directions, and the single index and the reflectance follow from the mean electronic permittivity. The principal indices are listed lowest first, and the birefringence is their spread.", "Tensors have x along a and y in the plane of a and b, and a Born tensor is that of the atom at its site's listed position, with a row for each direction of the field. An element's sites are numbered in the structure's order.", "The structure's stability wasn't tested in HSE06.", "The values leave out spin–orbit coupling.", "The remaining notes are on the crystal's structure and ground state.", "In a wide-gap oxide of Ti, V, Nb, Ta, Mo or W, the gap in r²SCAN is typically 0 to 15% below the measured edge of absorption, by our tests."], "structure": {"cell": {"a": 9.976, "b": 3.817, "c": 7.241, "beta": 116.1}, "sites": [["Ca", "2a", 0, 0, 0], ["Ta", "4i", 0.1785, 0, 0.626], ["O", "4i", 0.0158, 0, 0.6862], ["O", "4i", 0.2995, 0, 0.4336], ["O", "4i", 0.3369, 0, 0.8786]], "relaxed_in": "r²SCAN", "starting_structure": "a calculated one from the Alexandria database"}, "values": {"electronic_permittivity": 3.53, "refractive_index": 1.88, "principal_refractive_indices": [1.79, 1.885, 1.96], "birefringence": 0.169, "reflectance_below_the_gap": 0.093, "electronic_polarisability_Å3_per_formula_unit": 13.5, "electronic_permittivity_tensor": [[3.72, 0, 0.25], [0, 3.55, 0], [0.25, 0, 3.33]], "born_charges_e": [{"site": "Ca", "mean": 2.69, "tensor": [[2.6, 0, -0.26], [0, 2.43, 0], [0.34, 0, 3.05]]}, {"site": "Ta", "mean": 5.42, "tensor": [[5.94, 0, 0.96], [0, 5.88, 0], [0.59, 0, 4.45]]}, {"site": "O1", "mean": -2.16, "tensor": [[-3.55, 0, -0.19], [0, -1.03, 0], [-0.16, 0, -1.9]]}, {"site": "O2", "mean": -2.53, "tensor": [[-1.91, 0, 0.52], [0, -4.49, 0], [0.5, 0, -1.19]]}, {"site": "O3", "mean": -2.08, "tensor": [[-1.79, 0, -1.17], [0, -1.57, 0], [-1.09, 0, -2.88]]}]}, "ground_state": {"method": "r²SCAN", "program": "dft", "energy_above_hull_meV_per_atom": 46, "magnetic_order": "none"}, "notes_on_the_results": {"notes": ["The remaining notes are on the crystal's structure and ground state.", "The crystal lies 46 meV per atom above another structure of this formula, a measured one (COD 9012587) in space group Pnma."]}, "run_times": {"this_property": ["HSE06 single point (9 atoms, 24 k-points): 6 s on 16 vCPUs (AMD EPYC).", "HSE06 DFPT permittivity and Born charges with their ground state (9 atoms, 24 k-points, further k-points of its own for the field's response): 31 s on 16 vCPUs (AMD EPYC).", "Together these used 9.9 vCPU-minutes."]}}